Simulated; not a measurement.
{"formula": "Sr2LaZn9", "space_group": "R-3m", "property": "optical response and colour of a metal", "method": {"name": "r²SCAN", "program": "dft", "known_error": "In our tests on 21 metals, its reflectance near 633 nm missed the measured one by 4 percentage points in the median, but by 19 to 28 in copper, TiN and AuAl₂, and in an earlier test by 38 in VN."}, "notes": ["The spectrum is that of independent particles, without local fields or spin–orbit coupling. The free electrons' damping isn't calculated, but taken as 0.1 eV. The transitions between bands are smeared by 0.1 eV, and their lifetimes, which would smooth peaks and dips, are left out.", "A reflectance is a flat surface's at normal incidence, and the colour is that of its mirror reflection in daylight. They and ε are means over polarisations. The film is free-standing and has that mean ε, and the sunlight is AM1.5G. The sphere is far smaller than the wavelength, and a value for a range is a mean over photon energy.", "r²SCAN misplaces the f levels of La, so the transitions from or to them are unreliable.", "The lowest plasmon is taken as the first energy at which ε₁ rises through zero with an ε₂ under 2, or under 5 if that zero is sharp. The strongest peak of energy loss can lie far higher. Over 8 eV ε₁ often grazes zero, so the plasmon can be many eV wide, and another zero could have counted. Its energy hasn't been tested against measurement."], "structure": {"cell": {"a": 5.603, "c": 26.417}, "sites": [["Sr", "6c", 0, 0, 0.1431], ["La", "3a", 0, 0, 0], ["Zn", "3b", 0, 0, 0.5], ["Zn", "6c", 0, 0, 0.3349], ["Zn", "18h", 0.1652, 0.8348, 0.2544]], "relaxed_in": "r²SCAN", "starting_structure": "a calculated one from the Alexandria database"}, "values": {"unscreened_plasma_energy_of_free_electrons_eV": 4.25, "least_unscreened_plasma_energy_over_polarisations_eV": 3.8, "polarisation_of_plasmon_and_onset": "across c", "lowest_plasmon_eV": 11.53, "interband_onset_eV": null, "reflectance_percent": {"450 nm": 59, "550 nm": 68, "633 nm": 73, "650 nm": 74}, "permittivity_at_633_nm": {"ε1": -15, "ε2": 15}, "interband_ε2": {"0.5 eV": 85, "0.75 eV": 71, "1 eV": 51, "1.25 eV": 40, "1.5 eV": 31, "2 eV": 14, "3 eV": 8.2, "5 eV": 5.7}, "plasmonic_quality_−ε1/ε2_at_633_nm": 1.0, "colour_CIELAB": {"L*": 86, "a*": 1, "b*": 8, "C*": 8}, "sunlight_absorbed_by_an_opaque_piece_percent": 30, "daylight_through_a_10_nm_film_percent": 30, "width_of_hyperbolic_range_eV": 0.0, "absorption_of_a_small_sphere_in_water_um2_per_um3": {"400 to 700 nm": 22, "700 to 1350 nm": 3.2}, "mean_interband_ε2_from_800_to_2500_nm": 53}, "ground_state": {"method": "r²SCAN", "program": "dft", "energy_above_hull_meV_per_atom": 62, "magnetic_order": "none"}, "notes_on_the_results": {"notes": ["The free electrons' plasma energy is 4.25 eV (4.5 across c and 3.8 along c). The plasmon is given for light polarised across c, where the crystal conducts best. With the transitions between bands, the lowest plasmon lies at 11.53 eV, where that polarisation's ε₁ rises through zero and ε₂, with the free electrons' part, is 0.63.", "For light polarised across c, the ε₂ of the transitions between bands is already over 1 at 0.3 eV, the lowest energy that is looked at, so no onset is given. A clear window, in which it stays under 1 just above the plasmon, is looked for only where the plasmon lies under 5 eV.", "At 633 nm, depending on the polarisation, it reflects 73% across c and 75% along c, a contrast of 2 points.", "The absorption of a small sphere of it in water has no strong, clear peak between 0.5 and 5 eV, but rises to 88 μm² per μm³ by 5 eV. The sphere's plasmon needs ε₁ near −3.5 and a small ε₂.", "From 0.61 eV to 0.73 eV, ε₁ is negative for one polarisation and positive for another. But to count as hyperbolic it has to be larger in size than ε₂ in both, and no such range is 0.05 eV wide. Within that stretch it comes nearest at 0.68 eV, where ε is −39 + 58i across c and 6.1 + 111i along c."]}, "run_times": {"this_property": ["r²SCAN single point with independent-particle optics (12 atoms, 256 k-points, 164 bands, k·p interpolation between the k-points): 2.1 min on 4 vCPUs (AMD EPYC)."]}}